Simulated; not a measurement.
{"formula": "YbIn2P2", "space_group": "R-3m", "property": "electric field gradients and quadrupole couplings", "method": {"name": "r²SCAN", "program": "dft", "known_error": "In our tests on 74 crystals, 83 quadrupole couplings of various elements lay typically 10% from the measured ones, and within 25% four times in five, though small ones can be far off."}, "notes": ["The gradients are for atoms at rest. Vzz is the tensor's principal value of largest size. A coupling is the size of eQVzz/h, for the isotope's tabulated quadrupole moment Q (Stone, IAEA, INDC(NDS)-0833, 2021).", "Spin–orbit coupling is left out, which can move the gradients at and beside Yb and In. In our tests it moved some heavy elements' by next to nothing, and Bi's in Bi₂Se₃ by over half.", "The remaining notes are on the crystal's structure and ground state.", "r²SCAN binds trivalent Yb too weakly, by about 0.6 eV for each Yb atom beyond its usual error, and divalent YbCl₂ by 0.4, in our tests against measurement."], "caution": "Some of these results are doubtful; see the notes after them.", "structure": {"cell": {"a": 4.044, "c": 25.73}, "sites": [["Yb", "3a", 0, 0, 0], ["In", "6c", 0, 0, 0.4457], ["P", "6c", 0, 0, 0.2674]], "relaxed_in": "r²SCAN", "starting_structure": "a calculated one from the Alexandria database"}, "values": {"sites": {"Yb": {"Vzz_1e21_V_per_m2": null}, "In": {"Vzz_1e21_V_per_m2": -10.1, "asymmetry": 0.0, "Vzz_axis": "along c (towards a neighbouring In)", "isotope": "115In", "quadrupole_coupling_size_MHz": 188, "highest_NQR_line_MHz": 31.4}, "P": {"Vzz_1e21_V_per_m2": -2.36, "asymmetry": 0.0}}}, "ground_state": {"method": "r²SCAN", "program": "dft", "energy_above_hull_meV_per_atom": 0, "magnetic_order": "none"}, "notes_on_the_results": {"notes": ["In 10²¹ V/m², Vzz comes out as +4.95 (asymmetry 0.00) at Yb. That isn't given as a value, since the f shell may be partly filled, and this calculation can't be relied on for which of its orbitals are filled.", "By Löwdin's projections, In's p orbital along the axis of Vzz holds 0.72 electrons, and the two across it 0.50 each on average. These counts move charge from anions to cations, so they compare only between sites with like neighbours, and to about 0.03 electron. In our tests such counts followed large changes of a gradient, but not always those of about 10%.", "At P, a coarser mesh of k-points may change the gradient by up to a quarter, or by 0.04 × 10²¹ V/m² where it is small.", "The remaining notes are on the crystal's structure and ground state.", "r²SCAN puts ytterbium's filled 4f states too high, which often closes a gap. In that functional the crystal's electrons nearly fill whole bands, so the real one may well be a semiconductor.", "Spin–orbit coupling takes the ground state's density of states at the Fermi level from 0.06 to 0.81 per eV per atom. So large a change may come from a sharp peak, and is then unreliable."]}, "run_times": {"this_property": ["r²SCAN single point with electric field gradients (5 atoms, 3,200 k-points): 13 s on 16 vCPUs (Intel Xeon).", "r²SCAN single point with electric field gradients (5 atoms, 2,000 k-points): 41 s on 4 vCPUs (Intel Xeon).", "r²SCAN single point (5 atoms, 800 k-points): 40 s on 4 vCPUs (Intel Xeon).", "Together these used 8.9 vCPU-minutes."]}}